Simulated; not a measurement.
{"title": "HF breaking the Si–N back bond (to *NH) of (*N)₂(*NH)SiF, with H₂O as the proton's relay, on amorphous Si₃N₄ with 4.3 NH₂ and 4.3 NH per nm², at site 2", "sort": "cleavage of a back bond", "process": "chemical etching, by neutral molecules or atoms in a vacuum, with no ions, light or solvent", "equation": "(*N)₂(*NH)SiF + HF(g) + H₂O(g) → (*N)₂SiF₂ + *NH₂ + H₂O(g)", "notation": "A star marks an atom that is bound to the rest of the solid, a dot a dangling bond, and (g) one molecule or atom in the gas.", "surface": "amorphous Si₃N₄ with 4.3 NH₂ and 4.3 NH per nm². On the reacting Si atom, F took the place of NH₂. The values are those of this slab's site 2 alone, and a glass's other sites can differ widely, even with the same formula.", "molecules": ["HF, hydrogen fluoride", "H₂O, water"], "series": [{"series": "A molecule breaks one of a surface atom's bonds (the etchant: HF; the surface: amorphous Si₃N₄ with 4.3 NH₂ and 4.3 NH per nm²; the site: 2; the bond: to *NH (a back bond); the atom's end groups: F; the atom's bonds to the solid: 3)", "what_changes": "the proton's relay", "here": "H₂O"}, {"series": "A molecule breaks one of a surface atom's bonds (the etchant: HF; the proton's relay: H₂O; the surface: amorphous Si₃N₄ with 4.3 NH₂ and 4.3 NH per nm²; the site: 2; the atom's end groups: F; the atom's bonds to the solid: 3; the kind of bond: one to the solid)", "what_changes": "the bond", "here": "to *NH (a back bond)"}, {"series": "A molecule breaks one of a surface atom's bonds (the etchant: HF; the proton's relay: H₂O; the surface: amorphous Si₃N₄ with 4.3 NH₂ and 4.3 NH per nm²; the site: 2; the bond: to *NH (a back bond); the atom's bonds to the solid: 3)", "what_changes": "the atom's end groups", "here": "F"}, {"series": "A molecule breaks one of a surface atom's bonds (the etchant: HF; the proton's relay: H₂O; the atom's end groups: F; the atom's bonds to the solid: 3; the kind of bond: one to the solid)", "what_changes": "the surface and its site, and where an atom has unlike bonds the one that breaks", "here": "amorphous Si₃N₄ with 4.3 NH₂ and 4.3 NH per nm²; site 2; (*N)₂(*NH)SiF; bond to *NH (a back bond)"}, {"series": "A molecule breaks one of a surface atom's bonds (the etchant: HF; the proton's relay: H₂O; the surface: amorphous Si₃N₄ with 4.3 NH₂ and 4.3 NH per nm²; the site: 2; the atom's end groups at first: F; the kind of bond: one to the solid; the earlier steps' gas: HF)", "what_changes": "the number of earlier steps on that atom, and where an atom has unlike bonds the one that breaks", "here": "0, (*N)₂(*NH)SiF, bond to *NH (a back bond)"}], "method": {"slab": "The slab was cut from a glass that learned NEP potentials quenched from the melt, and that r²SCAN+rVV10 relaxed to zero stress. Its lower part is held, and the cut bonds there are capped with H. The learned PET-MAD-S 1.6 annealed both the glass and the slab's top, and r²SCAN+rVV10 then chose among several forms. For this record DFT relaxed all but the 39 held atoms of the slab's 103 (Si₃₁N₄₅H₂₆F), in a periodic cell of 10.73 by 10.87 Å at 87° (1.16 nm²) that is 25 Å high. The cell's sides and the held atoms' places were set beforehand, with our DFT code, another plane-wave PAW code.", "dft": "Plane-wave PAW DFT in VASP 6.6.1, with a cutoff of 500 eV, the Γ point alone, Gaussian smearing of 0.01 eV and a dipole correction. Each gas is one molecule in a box, at the same cutoff. The PAW datasets are VASP's F_GW_new, H_GW, N_GW_new, O_GW_new and Si, whose projectors are applied in real space on slabs. Structures were converged on r²SCAN+rVV10's own forces, to 0.03 eV/Å unless a doubt says otherwise, by our optimiser, in which a learned potential only chooses the next point. Each energy is then a single point from a fresh start, with its total moment held at a whole number. Where a closed shell on a slab had orbitals that polarise easily, or a narrow gap, a start with opposed moments was tried too, and a triplet if that won, if the gap was narrow or, in r²SCAN+rVV10, if one atom had filled and empty levels close together. A molecule with a small gap was tried at other total moments. Other methods began from r²SCAN+rVV10's moments, and on a slab kept an open shell's total. The lowest state is given, and that search can miss a lower one. The values in HSE06-D3(BJ), rev-vdW-DF2 and RPBE are such single points on r²SCAN+rVV10's structures, and not those methods' own minima or saddles. RPBE has no dispersion term, so can put a state that dispersion binds, as it does a large adsorbed molecule, far too high. Short launches in RPBE start each run, seed its spins, and print the charges of r²SCAN+rVV10's orbitals, which they then hold still. Their energies and forces, of which VASP can warn, aren't used. HSE06's exact exchange is on VASP's coarser grid (PRECFOCK = Fast), which by an estimate puts about 1% of such cases off by 0.02 to 0.05 eV, or over 10% of a small value.", "search": "Paths were searched with the potential PET-MAD (PET-MAD-S 1.6, learned from r²SCAN without spin), with D3(BJ) added. From 1 choice of reacting atoms it relaxed 286 poses with the bonds half made, tried to climb from 5 of them to saddles, and drove the bonds from 78 other starts, and found 1 path. One of the lowest paths was then tried in DFT. A path, or another reaction altogether, may exist. Beside those counts, a second search from 23 new starts, with another learned potential, offered DFT no further path. The lowest product was also sought by a second search, from new starts.", "zero_point_terms": "They are harmonic, from the vibrations of 12 atoms at and around the reacting bonds, with all the others held. DFT's are from central differences of 0.03 Å, which soften the turning of an X–H, so that a free H₂'s or HF's reads up to about 200i cm⁻¹. "}, "known_errors": ["Where 17 saddles from the same search were set against experiments, mostly for small molecules on silicon and metals, r²SCAN+rVV10's energy from the gas was off by 0.38 eV on average (70% of their mean size), and too low in 16. Against seven measured activation energies of eliminations from silanes, halodisilanes and germanes in the gas, r²SCAN+rVV10 with zero-point terms was off by 0.18 eV on average (8%), and missed our mark on the changes between like reactions (0.28 eV off, or about 100% of their mean size). On those molecules ωB97M-V (7%) and CCSD(T) (5%) met our marks. The highest step of one atom's removal didn't predict the measured activation energies of eight whole etches of Si and SiO₂, and missed our mark. Three of those, all by halogens or their atoms, had a stage for which no path to a stable product was found, and the other five were off by 0.8 eV on average (about 80%). These checks, and any counts of repeated searches, are from calculations in our DFT code, another code. The quickest 26 of 28 steps that were searched afresh in both codes had the same sort of outcome, though in one a search found only a part of the path. Their r²SCAN+rVV10 barriers and other energies differed by a mean 0.018 eV (under 2%), and by at most 0.05 eV but for two reaction energies (0.13 and 0.28 eV), whose searches probably found different products. The other 2 weren't compared.", "In a random 44 steps with a whole barrier, a harder search from another seed moved that by a mean 0.04 eV (3%), and lowered no highest saddle by over 0.05 eV, but in two it found only a barrier 0.3 or 0.5 eV (5 or 48%) higher. Of eight with a partial or stray path, it lowered one by 1.05 eV (75% of those barriers' mean). Of 11 with no barrier, it gave a saddle in one. ", "Energies are electronic ones, extrapolated to no smearing, with no zero-point, thermal or entropy terms and no spin–orbit coupling. They hold for this slab and coverage, and the slab's size wasn't varied for this case."], "doubts": ["This is one patch of 1.2 nm² of one glass, whose sites differ from each other and from other patches'. Its top has tetrahedra that share an edge, which may be unusually reactive."], "reacting_bonds": {"mechanism_searched": "The reacting Si atom gains F, and the N atom from which it parts gains H. The proton goes by way of H₂O, which takes it and gives up one of its own.", "where_the_product's_search_began": "by a relay", "bonds_to_form": ["Si62–F104", "O106–H105", "N68–H107"], "bonds_to_break": ["F104–H105", "O106–H107", "Si62–N68"]}, "outcome": "No path for this step was found, so the barrier is unknown. The search ended thus: “It reacted in another way first.” The product is the lowest that a separate search with the potential found, relaxed by DFT. ", "values": [{"quantity": "barrier", "definition": "No path was found.", "eV": null}, {"quantity": "adsorption energy", "definition": "The energy of the adsorbed complex less that of the reactants apart. It's negative where the gas binds, before it reacts. Only places near the reacting sites were searched.", "eV": {"r²SCAN+rVV10": -1.66, "HSE06-D3(BJ)": -1.6, "rev-vdW-DF2": -1.6, "RPBE": -0.94}, "agreement": "The slab's 3 methods with dispersion agree on the sign, and span 0.06 eV, or 4% of r²SCAN+rVV10's value. RPBE, without dispersion, has the same sign as r²SCAN+rVV10.", "zero_point_term_to_add_eV": {"r²SCAN+rVV10": 0.18}}, {"quantity": "reaction energy", "definition": "The energy of the products apart less that of the reactants apart. It's negative where the step releases energy.", "eV": {"r²SCAN+rVV10": 1.04, "HSE06-D3(BJ)": 1.23, "rev-vdW-DF2": 1.08, "RPBE": 1.63}, "agreement": "The slab's 3 methods with dispersion agree on the sign, and span 0.19 eV, or 18% of r²SCAN+rVV10's value. RPBE, without dispersion, has the same sign as r²SCAN+rVV10.", "zero_point_term_to_add_eV": {"r²SCAN+rVV10": 0.11}}], "states": {"about": "All of these are r²SCAN+rVV10's, unless a key names another method. An atom's number is its place in the cell, and a bonded neighbour is any atom within about 1.3 times the sum of the covalent radii, which at a saddle can be a mere contact. Energies count from the surface before the step, with any arriving gas far away. Stiff vibrations are the harmonic ones above 1300 cm⁻¹, of the atoms around the reacting bonds alone. A slab's gap and edges are those of the whole thin slab at its k-points, surface states and underside included, so they aren't the material's own. Where a molecule has no bound empty level, its LUMO is a state of its box. The dipole is the whole cell's, and is positive where its positive end is on top. Bader's charges are from VASP's smooth valence density, in basins that critic2 found, and in tests lay up to 0.23 e from those of our DFT code (about 6% of Si's, and 10% of H's). ", "in_order": [{"state": "the surface before the step", "is": "a minimum", "lengths_Å": {"Si62–N68": 1.7}, "stiff_vibrations_per_cm": [3568], "bonded_neighbours_Å": {"Si62": "F103 1.61, N68 1.70, N56 1.78, N48 1.82", "N68": "H87 1.01, Si62 1.70, Si46 1.72"}, "bader_charges_e": {"Si62": 3.11, "N68": -1.97}, "gap_eV": {"r²SCAN+rVV10": 3.86, "HSE06-D3(BJ)": 4.55}, "band_edges_from_the_vacuum_eV": {"r²SCAN+rVV10": {"highest_filled": -4.74, "lowest_empty": -0.89}, "HSE06-D3(BJ)": {"highest_filled": -5.4, "lowest_empty": -0.85}}, "dipole_e_Å": 0.33, "angles_deg": {"Si62–N68–Si46": 111}}, {"state": "the first arriving gas", "is": "a molecule of HF", "lengths_Å": {"F104–H105": 0.92}, "stiff_vibrations_per_cm": [4055], "bonded_neighbours_Å": {"F104": "H105 0.92", "H105": "F104 0.92"}, "bader_charges_e": {"F104": -0.77, "H105": 0.77}, "homo_lumo_gap_eV": {"r²SCAN+rVV10": 9.72, "HSE06-D3(BJ)": 10.73}}, {"state": "the second arriving gas", "is": "a molecule of H₂O", "lengths_Å": {"O106–H107": 0.96}, "stiff_vibrations_per_cm": [1629, 3778, 3882], "bonded_neighbours_Å": {"O106": "H107 0.96, H108 0.96", "H107": "O106 0.96"}, "bader_charges_e": {"O106": -1.25, "H107": 0.62}, "homo_lumo_gap_eV": {"r²SCAN+rVV10": 7.19, "HSE06-D3(BJ)": 7.95}}, {"state": "the adsorbed complex", "is": "a minimum off the path, the lowest that was found with the gas whole, which may lie at another site", "energy_eV": -1.66, "lengths_Å": {"O106–H105": 1.34, "F104–H105": 1.04, "O106–H107": 1.0, "H107–N72": 1.75, "H108–N100": 1.87}, "stiff_vibrations_per_cm": [1357, 1707, 1995, 3080, 3299, 3375], "bonded_neighbours_Å": {"N72": "H90 1.01, Si69 1.76, Si59 1.78", "N100": "H101 1.01, H102 1.02, Si71 1.74", "F104": "H105 1.04", "H105": "F104 1.04", "O106": "H108 0.99, H107 1.00", "H107": "O106 1.00", "H108": "O106 0.99"}, "bader_charges_e": {"N72": -1.92, "N100": -1.63, "F104": -0.82, "H105": 0.74, "O106": -1.33, "H107": 0.66, "H108": 0.65, "sum over the atoms from the gas": -0.09}, "gap_eV": {"r²SCAN+rVV10": 3.94, "HSE06-D3(BJ)": 4.76}, "dipole_e_Å": -0.11}, {"state": "the surface after the step", "is": "a minimum", "lengths_Å": {"Si62–F104": 1.64, "N68–H107": 1.0, "Si62–N68": 3.13}, "stiff_vibrations_per_cm": [1615, 3558, 3680], "bonded_neighbours_Å": {"Si62": "F104 1.64, F103 1.68, N48 1.86, N54 1.96, N56 1.97", "N68": "H107 1.00, H87 1.01, Si46 1.69", "F104": "Si62 1.64", "H107": "N68 1.00"}, "bader_charges_e": {"Si62": 3.11, "N68": -1.7, "F104": -0.85, "H107": 0.51}, "gap_eV": {"r²SCAN+rVV10": 3.72, "HSE06-D3(BJ)": 4.62}, "band_edges_from_the_vacuum_eV": {"r²SCAN+rVV10": {"highest_filled": -5.22, "lowest_empty": -1.5}, "HSE06-D3(BJ)": {"highest_filled": -5.87, "lowest_empty": -1.25}}, "dipole_e_Å": -0.04, "other_bonds_since_the_reactants": "N54–Si62 formed"}, {"state": "the leaving gas", "is": "a molecule of H₂O", "lengths_Å": {"O106–H105": 0.96}, "stiff_vibrations_per_cm": [1637, 3786, 3889], "bonded_neighbours_Å": {"H105": "O106 0.96", "O106": "H105 0.96, H108 0.96"}, "bader_charges_e": {"H105": 0.63, "O106": -1.25}, "homo_lumo_gap_eV": {"r²SCAN+rVV10": 7.19, "HSE06-D3(BJ)": 7.96}}]}, "structures": {"about": "Positions in Å of the reacting groups and the atoms that hold them, with the vacuum along +z. The minima and saddles are r²SCAN+rVV10's. The slab is periodic in its plane, so two bonded atoms may be printed a cell apart.", "the surface before the step": "Si46 7.83 -0.53 11.51; N48 7.76 2.44 11.43; N54 4.63 3.80 11.64; N56 4.73 1.26 12.20; Si62 6.43 1.72 12.45; N68 7.36 0.38 12.89; H87 7.23 -0.18 13.72; F103 6.26 2.72 13.71", "the surface after the step": "Si46 7.84 -0.52 11.48; N48 7.68 2.49 11.49; N54 4.56 3.77 11.79; N56 4.70 1.37 12.21; Si62 6.10 2.74 12.43; N68 7.46 -0.01 13.05; H87 7.95 -0.53 13.77; F103 6.54 4.26 12.99; F104 6.27 2.23 13.99; H107 7.04 0.82 13.43"}, "run_times": ["r²SCAN+rVV10 relaxation in VASP, with the learned potential PET-MAD choosing the steps (103 atoms): 428 s on 16 vCPUs (AMD EPYC).", "r²SCAN+rVV10 single point in VASP, after a rough start in RPBE, 20 runs (103 to 108 atoms): 136 to 326 s each on 32 vCPUs (AMD EPYC, Intel Xeon).", "search for the lowest product with the learned potential PET-MAD and D3(BJ), 2 runs (105 to 108 atoms): 783 to 911 s each on 16 vCPUs (AMD EPYC).", "search for the step's paths with the learned potential PET-MAD and D3(BJ), 2 runs (108 atoms): 11,592 to 13,754 s each on 16 vCPUs (AMD EPYC).", "starts for a second search with the learned potential PET-MAD and D3(BJ), 2 runs (108 atoms): 313 to 437 s each on 8 vCPUs (AMD EPYC).", "searches for saddles and their ends with a learned potential, and not DFT, 2 runs (108 atoms): 141 to 178 s each on one shared H100.", "r²SCAN+rVV10 relaxation in VASP, with the learned potential PET-MAD choosing the steps, 19 runs (103 to 108 atoms): 202 to 512 s each on 32 vCPUs (AMD EPYC, Intel Xeon).", "r²SCAN+rVV10 relaxation of a molecule in VASP, with the learned potential PET-MAD choosing the steps, 3 runs (2 to 3 atoms): 68 to 112 s each on 8 vCPUs (AMD EPYC).", "r²SCAN+rVV10 single point of a molecule in VASP, after a rough start in RPBE, 3 runs (2 to 3 atoms): 91 to 103 s each on 8 vCPUs (AMD EPYC).", "first guesses at the step's saddles with the learned potential PET-MAD and D3(BJ) (105 atoms): 419 s on 16 vCPUs (AMD EPYC).", "relaxations with a learned potential, and not DFT (105 atoms): 40 s on one shared H100.", "checks of the proposed structures with the learned potential PET-MAD and D3(BJ) (105 atoms): 41 s on 8 vCPUs (AMD EPYC).", "rev-vdW-DF2 single point of a molecule in VASP, after a rough start in RPBE, 3 runs (2 to 3 atoms): 29 to 38 s each on 8 vCPUs (AMD EPYC, Intel Xeon).", "RPBE single point of a molecule in VASP, after a rough start in RPBE, 3 runs (2 to 3 atoms): 16 to 20 s each on 8 vCPUs (AMD EPYC, Intel Xeon).", "HSE06-D3(BJ) single point of a molecule in VASP, after a rough start in RPBE, 3 runs (2 to 3 atoms): 25 to 30 s each on 8 vCPUs (AMD EPYC, Intel Xeon).", "rev-vdW-DF2 single point in VASP, after a rough start in RPBE, 5 runs (103 to 108 atoms): 96 to 228 s each on 16 vCPUs (AMD EPYC, Intel Xeon).", "RPBE single point in VASP, after a rough start in RPBE, 5 runs (103 to 108 atoms): 91 to 158 s each on 16 vCPUs (AMD EPYC, Intel Xeon).", "HSE06-D3(BJ) single point in VASP, after a rough start in RPBE, 5 runs (103 to 108 atoms): 197 to 256 s each on 32 vCPUs (AMD EPYC, Intel Xeon).", "r²SCAN+rVV10 force constants by finite differences in VASP, 5 runs (103 to 108 atoms): 1,873 to 3,468 s each on 32 vCPUs (AMD EPYC, Intel Xeon).", "r²SCAN+rVV10 force constants by finite differences in VASP, 3 runs (2 to 3 atoms): 263 to 425 s each on 8 vCPUs (AMD EPYC, Intel Xeon).", "r²SCAN+rVV10 search for saddles and their ends in VASP, with the learned potential PET-MAD choosing the steps (108 atoms): 6,776 s on 32 vCPUs (AMD EPYC)."]}